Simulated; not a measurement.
{"formula": "BaCaMnSe3", "space_group": "Cmcm", "property": "magnetic ordering temperature, exchange couplings and magnons", "method": {"name": "r²SCAN linear response, with a classical Monte Carlo", "program": "The DFT code and UppASD 6.0.2", "known_error": "On insulators it came within a fifth of the measured ordering temperature for 10 of 16 in our first test, but within a quarter for only 3 of 11 in a second, where it gave 0.5 to 5 times the measured one."}, "notes": ["The spins are turned slightly, with all the electrons free to relax, and the energy is mapped on E = −Σ J e·e over pairs of unit vectors, so a positive J favours parallel spins.", "The magnons are from linear spin-wave theory without anisotropy.", "The response is on a k-mesh of 36 points, with 252 empty bands and a smearing of 0.05 eV.", "The Curie–Weiss temperature is much rougher than an ordering temperature, and can have the wrong sign where couplings compete.", "A coupling's neighbours are the number of such pairs that an atom of its first site has, on average.", "With the same couplings, quantum spins S would have mean-field and Curie–Weiss temperatures (S + 1)/S times as large as these classical ones.", "For Cr, Mn, Fe and Ni, r²SCAN's couplings are about 1.1 to 1.7 times too strong (judging by Alaei et al., arXiv:2504.15764). Classical spins order too low, which partly hides that in the temperature.", "The remaining notes are on the crystal's structure and ground state.", "Without a U, the gap in r²SCAN+rVV10 of a compound with moments on an open d shell can be several times too narrow.", "r²SCAN+rVV10 can choose the wrong magnetic order, or give one to a crystal that really has none."], "values": {"neel_temperature_K": null, "mean_field_temperature_K": 172, "curie_weiss_temperature_K": -237, "model_keeps_the_order": true, "magnon_bandwidth_meV": 21, "fastest_magnon_speed_km_per_s": 14, "slowest_magnon_speed_km_per_s": 1.1, "mean_spins_with_what_they_induce_μB": {"Mn": 4.92}, "chief_couplings": [{"pair": "Mn–Mn", "distance_Å": 4.28, "neighbours": 2, "spins": "opposed", "J_meV": -18.7}, {"pair": "Mn–Mn", "distance_Å": 5.53, "neighbours": 2, "spins": "parallel", "J_meV": -3.3}, {"pair": "Mn–Mn", "distance_Å": 6.99, "neighbours": 4, "spins": "opposed", "J_meV": -3.4}, {"pair": "Mn–Mn", "distance_Å": 7.38, "neighbours": 4, "spins": "half opposed", "J_meV": -0.47}, {"pair": "Mn–Mn", "distance_Å": 8.51, "neighbours": 4, "spins": "half opposed", "J_meV": -0.46}]}, "structure": {"cell": {"a": 4.281, "b": 14.117, "c": 10.916}, "sites": [["Ba", "4c", 0, 0.2519, 0.25], ["Ca", "4a", 0, 0, 0], ["Mn", "4c", 0, 0.5313, 0.25], ["Se", "4c", 0, 0.9307, 0.25], ["Se", "8f", 0, 0.3635, 0.5675]], "relaxed_in": "r²SCAN+rVV10", "starting_structure": "a calculated one from the Open Quantum Materials Database"}, "ground_state": {"method": "r²SCAN+rVV10", "program": "dft", "energy_above_hull_meV_per_atom": 24, "magnetic_order": "antiferromagnetic"}, "notes_on_the_results": {"notes": ["In this calculation it is an insulator.", "All of one atom's couplings add up to: Mn +44.6 meV. In such a sum each counts as positive where it favours this order. The model fades them out between 7 and 14 Å, and each sum is of the faded ones, though the chief couplings are given whole. In the model, parallel spins lie 53 meV per spin above this order, with the structure held.", "In the model this order is stable against every small turn, so no spiral, canting or other order lies lower.", "In a classical Monte Carlo (UppASD) it orders at 42 K, against 172 K in mean field. In one direction the order has next to no stiffness, so the Monte Carlo's figure depends much on the shape of the sample that was simulated, and isn't given as a value."]}, "run_times": {"this_property": ["r²SCAN single point (24 atoms, 24 k-points, spin-polarised, light settings): 16 s on 16 vCPUs (AMD EPYC).", "r²SCAN single point with exchange couplings (24 atoms, 36 k-points, spin-polarised): 11 min on 16 vCPUs (Intel Xeon).", "UppASD, classical Heisenberg Monte Carlo temperature scan with the model's ground state and spin waves (4 spins and 140 couplings per cell, supercells of some thousands of spins): 38 s on 16 vCPUs (AMD EPYC).", "Together these used 3.3 vCPU-hours."]}}